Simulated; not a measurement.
{"formula": "La2CoMnO6", "space_group": "P2_1/c", "property": "lattice thermal conductivity", "of": {"temperature_K": 600}, "method": {"name": "the phonons' Boltzmann equation with three-phonon, four-phonon and isotope scattering but none by spins, and wave-like tunnelling between branches, on forces from r²SCAN+U", "program": "The DFT code, phono3py 4.13 and FourPhonon 1.3, with our own scripts for the force constants", "known_error": "In our test of r²SCAN near 300 K on 7 crystals with such strongly damped phonons, it was typically a factor of 1.4 from the measured value, and mostly too low. None of those was a metal or a magnet, or held hydrogen."}, "notes": ["The crystal is taken as perfectly ordered, and any mixing of its elements on one kind of site, as in a solid solution, would usually lower the conductivity, and greatly if their masses differ widely.", "The conductivity is a mean over directions, for the perfect lattice as it is at 0 K, whether or not that survives to this temperature.", "The force constants were fitted to the forces in 70 randomly displaced supercells, with Born charges found by perturbation theory with PBEsol+U, on the crystal as relaxed in that, with a U of 3.32 eV on Co and 3.9 eV on Mn.", "The forces are those of the ferromagnetic state that was calculated, at 0 K. Heat that the spins carry is left out, and so is their scattering of phonons. That scattering would lower the lattice's part, above all where the spins are disordered. In our test at 300 K, MnF₂, MnO and MnTe, and NiO and Fe₂O₃ with a U, came out at 0.7 to 1.4 times their measured conductivities, but Cr₂O₃ at 3.4 times.", "The strongest bonds set the cubic forces' share, which says little of a loosely held atom.", "The carriers' medians are weighted by the heat that each mode carries, and that of the free path needn't be the product of the other two. These medians follow whichever modes still carry the heat, so more scattering can raise them.", "Branches are counted from the lowest at each wavevector.", "The phonons' mesh has 405 wavevectors, and a listed mode's share of the heat is that of all its equivalent wavevectors together. The modes nearest Γ also stand for the longer waves that the mesh misses, so their shares, and those of the lowest frequencies, depend on the mesh.", "Tunnelling between branches is in the conductivity, and is left out of the shares of the heat and of the medians.", "The grains' walls are taken to scatter every phonon. The values by axis within one grain have the bulk crystal's tunnelling.", "The heat capacity and the diffusivity too are the vibrations' alone.", "Wavevectors q are in the reciprocal axes of the conventional cell.", "The remaining notes are on the crystal's structure and ground state.", "In our tests on oxides, the gap in r²SCAN with a U missed measured ones by 0.5 eV on average, and was about as often too wide as too narrow.", "r²SCAN+U can choose the wrong magnetic order, or give one to a crystal that really has none."], "caution": "Some of these results are doubtful; see the notes after them.", "structure": {"cell": {"a": 5.521, "b": 5.518, "c": 9.559, "beta": 125.54}, "sites": [["La", "4e", 0.2443, 0.0294, 0.7502], ["Co", "2a", 0, 0, 0], ["Mn", "2d", 0.5, 0, 0.5], ["O", "4e", 0.1948, 0.2133, 0.4629], ["O", "4e", 0.2508, 0.7299, 0.4617], ["O", "4e", 0.3298, 0.0107, 0.2595]], "relaxed_in": "r²SCAN+U (U = 2.3 eV on Co and 1.7 eV on Mn)", "starting_structure": "a calculated one from the Materials Project"}, "values": {"conductivity_W_per_m_K": 2.5, "conductivity_by_axis_W_per_m_K": {"a": 2.7, "b": 2.3, "c": 2.4}, "isotopically_pure_conductivity_W_per_m_K": 2.5, "conductivity_in_100_nm_grains_W_per_m_K": 2.1, "conductivity_by_axis_within_one_100_nm_grain_W_per_m_K": {"a": 2.2, "b": 2.0, "c": 2.0}, "frequency_below_which_heat_is_carried_in_100_nm_grains_cm-1": {"50%": 63, "90%": 313}, "percent_of_heat_by_the_lowest_three_branches_in_100_nm_grains": 63, "lattice_thermal_diffusivity_mm2_per_s": 0.75, "isochoric_heat_capacity_MJ_per_m3_K": 3.29, "heat_carriers": {"median_free_path_nm": 16, "median_speed_km_per_s": 2.9, "median_lifetime_ps": 5.1, "percent_of_heat_capacity_that_carries_half_the_heat": 0.43}, "frequency_below_which_heat_is_carried_cm-1": {"50%": 53, "90%": 254}, "percent_of_heat_by_frequency_cm-1": {"0 to 50": 33, "50 to 100": 43, "100 to 150": 5, "150 to 200": 4, "200 to 250": 5, "250 to 300": 2, "300 to 350": 1, "350 to 400": 2, "400 to 450": 1, "over 450": 5}, "percent_of_heat_by_branch": {"1": 24, "2": 26, "3": 20, "4": 1, "5": 4, "6": 2, "7 to 60": 23}, "modes_that_carry_the_most_heat": [{"branch": 3, "at": "q = (1/9, 0, −1/45)", "equivalent_wavevectors": 2, "frequency_cm-1": 50, "speed_km_per_s": 6.2, "lifetime_ps": 16, "percent_of_heat": 5.2}, {"branch": 3, "at": "q = (1/9, 0, −2/9)", "equivalent_wavevectors": 2, "frequency_cm-1": 51, "speed_km_per_s": 5.9, "lifetime_ps": 12, "percent_of_heat": 3.7}, {"branch": 2, "at": "q = (0, 1/9, 0)", "equivalent_wavevectors": 2, "frequency_cm-1": 24, "speed_km_per_s": 3.4, "lifetime_ps": 31, "percent_of_heat": 2.8}, {"branch": 3, "at": "q = (1/9, 1/9, −1/45)", "equivalent_wavevectors": 4, "frequency_cm-1": 62, "speed_km_per_s": 5.4, "lifetime_ps": 5.3, "percent_of_heat": 2.3}, {"branch": 3, "at": "q = (0, 0, 1/5)", "equivalent_wavevectors": 2, "frequency_cm-1": 52, "speed_km_per_s": 5.7, "lifetime_ps": 7.6, "percent_of_heat": 2.3}, {"branch": 1, "at": "q = (0, 0, 1/5)", "equivalent_wavevectors": 2, "frequency_cm-1": 28, "speed_km_per_s": 3.2, "lifetime_ps": 23, "percent_of_heat": 2.2}, {"branch": 2, "at": "q = (1/9, 1/9, −2/9)", "equivalent_wavevectors": 4, "frequency_cm-1": 36, "speed_km_per_s": 3.2, "lifetime_ps": 13, "percent_of_heat": 2.0}, {"branch": 1, "at": "q = (0, 1/9, 1/5)", "equivalent_wavevectors": 4, "frequency_cm-1": 35, "speed_km_per_s": 3.1, "lifetime_ps": 13, "percent_of_heat": 1.9}], "heat_capacity_weighted_anharmonic_linewidth_percent_of_frequency": 5.1, "cubic_forces_at_classical_thermal_displacements_percent_of_harmonic": 20, "four_phonon_percent_of_heat_carrying_phonons_scattering": 10, "tunnelling_percent_of_conductivity": 26}, "ground_state": {"method": "r²SCAN+U", "program": "dft", "energy_above_hull_meV_per_atom": 0, "magnetic_order": "ferromagnetic"}, "notes_on_the_results": {"notes": ["The conductivity would be 9% higher without four-phonon scattering, and 1% lower in the relaxation-time approximation.", "Our own correction for the longest sound waves, which phono3py's mesh samples poorly, gives 13% of the conductivity.", "Tunnelling isn't calculated again for the mean values without four-phonon scattering, with one isotope of each element and in grains, but is held at 0.64 W/(m K).", "By the fitted force constants, the lowest optical mode at Γ is 77 cm⁻¹, moving the atoms mostly along b, with 83% of its kinetic energy on La and 17% on O; and the lowest mode of the waves that double the cell, at q = (0, 0, 1/2), is 61 cm⁻¹, moving the atoms mostly along b, with 74% of its kinetic energy on La and 16% on O.", "At 600 K its phonons are strongly damped. Heat then also shifts their frequencies, which is left out, and can change the value by a third or more.", "A separate calculation of its harmonic spectrum, by frozen waves, found no imaginary mode at its own wavevectors."]}, "run_times": {"this_property": ["Drawing of randomly displaced supercells: 2 s on 4 vCPUs (AMD EPYC).", "r²SCAN+U single point, 74 runs (spin-polarised): from 60 s (60 atoms, 12 k-points) to 4.5 min (80 atoms, 2×2×2 k-mesh) on 16 vCPUs (AMD EPYC), summing to 2.7 h.", "PBEsol+U single point, 4 runs (20 atoms, spin-polarised): from 10 s (24 k-points, light settings) to 23 s (36 k-points) on 4 vCPUs (AMD EPYC), summing to 70 s.", "PBEsol+U single point (20 atoms, 200 k-points, spin-polarised): 27 s on 16 vCPUs (AMD EPYC).", "PBEsol+U search for the lowest filling of the orbitals, 2 runs (20 atoms, 12 k-points, spin-polarised, light settings): 12 to 94 s each on 4 vCPUs (AMD EPYC).", "PBEsol+U relaxation (20 atoms, 36 k-points, spin-polarised, 6 steps): 17 s on 16 vCPUs (AMD EPYC).", "PBEsol+U single point with band energies, 2 runs (20 atoms, 200 k-points, spin-polarised): 29 s (bands at 93 k-points) and 29 s (bands at 59 k-points) on 16 vCPUs (AMD EPYC).", "PBEsol+U DFPT permittivity and Born charges with their ground state (20 atoms, 96 k-points, 800-point k-mesh for the field's response in a reduced basis, spin-polarised): 13 min on 32 vCPUs (AMD EPYC).", "phono3py and FourPhonon, phonon Boltzmann transport with three-phonon scattering and randomly sampled four-phonon processes, after a fit of force constants to given forces (20 atoms, 405 three-phonon q-points): 5.4 min on 16 vCPUs (AMD EPYC).", "Together these used 52 vCPU-hours."]}}